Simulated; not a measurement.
{"formula": "Hf2TiZn5", "space_group": "I4/mmm", "property": "optical response and colour of a metal", "method": {"name": "r²SCAN", "program": "dft", "known_error": "In our tests on 21 metals, its reflectance near 633 nm missed the measured one by 4 percentage points in the median, but by 19 to 28 in copper, TiN and AuAl₂, and in an earlier test by 38 in VN."}, "notes": ["The spectrum is that of independent particles, without local fields or spin–orbit coupling. The free electrons' damping isn't calculated, but taken as 0.1 eV. The transitions between bands are smeared by 0.1 eV, and their lifetimes, which would smooth peaks and dips, are left out.", "A reflectance is a flat surface's at normal incidence, and the colour is that of its mirror reflection in daylight. They and ε are means over polarisations. The film is free-standing and has that mean ε, and the sunlight is AM1.5G. The sphere is far smaller than the wavelength, and a value for a range is a mean over photon energy.", "The lowest plasmon is taken as the first energy at which ε₁ rises through zero with an ε₂ under 2, or under 5 if that zero is sharp. The strongest peak of energy loss can lie far higher. Over 8 eV ε₁ often grazes zero, so the plasmon can be many eV wide, and another zero could have counted. Its energy hasn't been tested against measurement."], "structure": {"cell": {"a": 4.365, "c": 13.426}, "sites": [["Hf", "4e", 0, 0, 0.2544], ["Ti", "2a", 0, 0, 0], ["Zn", "2b", 0, 0, 0.5], ["Zn", "8g", 0, 0.5, 0.1126]], "relaxed_in": "r²SCAN", "starting_structure": "a calculated one from the Alexandria database"}, "values": {"unscreened_plasma_energy_of_free_electrons_eV": 3.37, "least_unscreened_plasma_energy_over_polarisations_eV": 2.29, "polarisation_of_plasmon_and_onset": "across c", "lowest_plasmon_eV": 15.29, "interband_onset_eV": null, "reflectance_percent": {"450 nm": 51, "550 nm": 52, "633 nm": 58, "650 nm": 58}, "permittivity_at_633_nm": {"ε1": -1.6, "ε2": 24}, "interband_ε2": {"0.5 eV": 58, "0.75 eV": 45, "1 eV": 34, "1.25 eV": 28, "1.5 eV": 24, "2 eV": 22, "3 eV": 14, "5 eV": 10}, "plasmonic_quality_−ε1/ε2_at_633_nm": 0.07, "colour_CIELAB": {"L*": 78, "a*": 3, "b*": 2, "C*": 4}, "sunlight_absorbed_by_an_opaque_piece_percent": 43, "daylight_through_a_10_nm_film_percent": 23, "width_of_hyperbolic_range_eV": 0.0, "absorption_of_a_small_sphere_in_water_um2_per_um3": {"400 to 700 nm": 15, "700 to 1350 nm": 5.1}, "mean_interband_ε2_from_800_to_2500_nm": 36}, "ground_state": {"method": "r²SCAN", "program": "dft", "energy_above_hull_meV_per_atom": 86, "magnetic_order": "none"}, "notes_on_the_results": {"notes": ["The free electrons' plasma energy is 3.37 eV (3.8 across c and 2.3 along c). The plasmon is given for light polarised across c, where the crystal conducts best. That polarisation's ε₁ first rises through zero at 1.51 eV, but with an ε₂ of 19 that is too damped to count as a plasmon. The lowest zero that is sharp, or has little loss, is the plasmon at 15.29 eV.", "For light polarised across c, the ε₂ of the transitions between bands is already over 1 at 0.3 eV, the lowest energy that is looked at, so no onset is given. A clear window, in which it stays under 1 just above the plasmon, is looked for only where the plasmon lies under 5 eV.", "At 633 nm, depending on the polarisation, it reflects 56% across c and 60% along c, a contrast of 4 points.", "The absorption of a small sphere of it in water has no strong, clear peak between 0.5 and 5 eV, but rises to 45 μm² per μm³ by 5 eV. The sphere's plasmon needs ε₁ near −3.5 and a small ε₂.", "From 4.62 eV to 6.04 eV, ε₁ is negative for one polarisation and positive for another, and that is the widest of several such stretches. But to count as hyperbolic it has to be larger in size than ε₂ in both, and no such range is 0.05 eV wide. Within that stretch it comes nearest at 5.24 eV, where ε is −3.1 + 9.8i across c and 3.0 + 8.5i along c."]}, "run_times": {"this_property": ["r²SCAN single point with independent-particle optics (8 atoms, 512 k-points, 117 bands, k·p interpolation between the k-points): 73 s on 4 vCPUs (AMD EPYC)."]}}